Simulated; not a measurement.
{"formula": "CuC10N2H6I4Cl2", "space_group": "P-1", "property": "orbital make-up of the electronic states", "method": {"name": "r²SCAN+rVV10, with Löwdin's projections of the states", "program": "our DFT code", "known_error": "In our tests on 61 crystals, our DFT code and VASP agreed within 0.05 eV on a centre and 1 point on a share nine times in ten, but another choice of orbitals often changes a share by 10 to 60% of itself, and typically moves a centre by 0.1 eV, or by 0.3 for an early metal's d and 0.7 for a metal's p."}, "notes": ["Our DFT code projects the states on free atoms' orbitals, made orthogonal by Löwdin's method, and our own script averages over energy, so counts and shares are approximate.", "A shell's centre is the mean energy of the middle 80% of its filled states, over all its element's atoms, and its marks are the means around their 10% and 90% points. Its count includes its share of the bonds, so a formally empty shell has one too.", "Energies are from the valence-band top, and states are counted down to −12 eV. A shell may have gaps between its marks, so its centre is a mean and needn't be a level. Weight in a distant band can pull a mark far out, and the centre too.", "The shares of the highest filled and the lowest empty state are means over any states that are degenerate with them. Those within 0.3 eV can differ, since a flatter band nearby can outweigh that state.", "The rest of the states lies in shells that aren't named, such as most elements' outer s, or in no orbital, as between the atoms. Most metals' empty p shells aren't projected on, so their neighbours' counts and shares take in part of that weight.", "These states are calculated without spin–orbit coupling, which would split I 5p.", "The remaining notes are on the crystal's structure and ground state.", "Without a U, the gap in r²SCAN+rVV10 of a compound with moments on an open d shell can be several times too narrow.", "r²SCAN+rVV10 can choose the wrong magnetic order, or give one to a crystal that really has none."], "caution": "Some of these results are doubtful; see the notes after them.", "structure": {"cell": {"a": 6.587, "b": 8.393, "c": 8.775, "alpha": 70.28, "beta": 72.81, "gamma": 88.94}, "sites": [["Cu", "1a", 0, 0, 0], ["C", "2i", 0.065, 0.3949, 0.1807], ["C", "2i", 0.1015, 0.2761, 0.0999], ["C", "2i", 0.1382, 0.6056, 0.7125], ["C", "2i", 0.2513, 0.8346, 0.7817], ["C", "2i", 0.2983, 0.7231, 0.693], ["N", "2i", 0.0539, 0.8345, 0.8825], ["H", "2i", 0.1687, 0.5148, 0.647], ["H", "2i", 0.1923, 0.4858, 0.1621], ["H", "2i", 0.3708, 0.9269, 0.7727], ["I", "2i", 0.407, 0.257, 0.9483], ["I", "2i", 0.3918, 0.2589, 0.4691], ["Cl", "2i", 0.0849, 0.811, 0.2268]], "relaxed_in": "r²SCAN+rVV10", "starting_structure": "a measured one from the Crystallography Open Database"}, "values": {"filled_shells": {"Cu 3d": {"electrons_per_atom": 9.3, "centre_eV": -2.49, "lower_mark_eV": -4.3, "upper_mark_eV": -1.0}, "C 2p": {"electrons_per_atom": 2.7, "centre_eV": -5.38, "lower_mark_eV": -10.0, "upper_mark_eV": -1.8}, "N 2p": {"electrons_per_atom": 3.4, "centre_eV": -5.44, "lower_mark_eV": -9.7, "upper_mark_eV": -1.9}, "H 1s": {"electrons_per_atom": 0.7, "centre_eV": -6.44, "lower_mark_eV": -10.5, "upper_mark_eV": -3.7}, "I 5p": {"electrons_per_atom": 4.9, "centre_eV": -1.86, "lower_mark_eV": -4.6, "upper_mark_eV": -0.6}, "Cl 3p": {"electrons_per_atom": 5.6, "centre_eV": -1.79, "lower_mark_eV": -3.7, "upper_mark_eV": -0.9}}, "shares_within_0.3_eV_of_the_valence_band_top_percent": {"Cl 3p": 27, "I 5p": 24, "Cu 3d": 18, "C 2p": 13, "N 2p": 12, "H 1s": 1, "the rest": 5}, "shares_within_0.3_eV_of_the_conduction_band_bottom_percent": {"Cu 3d": 50, "Cl 3p": 25, "N 2p": 12, "I 5p": 3, "C 2p": 2, "H 1s": 1, "the rest": 7}, "shares_of_the_highest_filled_state_percent": {"Cl 3p": 39, "Cu 3d": 25, "N 2p": 17, "I 5p": 7, "C 2p": 4, "H 1s": 1, "the rest": 7}, "shares_of_the_lowest_empty_state_percent": {"Cu 3d": 50, "Cl 3p": 24, "N 2p": 11, "I 5p": 4, "C 2p": 2, "H 1s": 1, "the rest": 8}, "other_spins_edge_below_the_valence_band_top_eV": 0.13, "other_spins_edge_above_the_conduction_band_bottom_eV": 1.64, "top_and_bottom_have_opposite_spins": true}, "ground_state": {"method": "r²SCAN+rVV10", "program": "our DFT code", "energy_above_hull_meV_per_atom": 318, "magnetic_order": "ferromagnetic", "kind_of_order_is_decided_in_this_method": false}, "notes_on_the_results": {"notes": ["What a shell has below the lowest energy that is counted, as in the 2s bands of N, O and F, is left out, so its count can be short. That limit may run through a band here, so the marks and centres of C 2p and H 1s may depend on it.", "The remaining notes are on the crystal's structure and ground state.", "The magnetic order is undecided, since the lowest states are too close to rank with confidence.", "The gap depends on the order: in r²SCAN+rVV10 and on the same k-points, another state, with opposed spins and no net moment, has a gap that is 0.08 eV wider."]}, "run_times": {"this_property": ["Our DFT code, r²SCAN+rVV10 single point with density of states (25 atoms, 4×4×4 k-mesh, 441-point k-mesh for the density of states, spin-polarised): 3.0 min on 16 vCPUs (AMD EPYC)."]}}